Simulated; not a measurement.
{"series": "Knocking atoms off Si₀.₅Ge₀.₅(100), with OH on each dimer's Si and H on its Ge, on alternate sides of the row, along the normal", "what_changes": "the kicked atoms", "about": "These values are gathered from the members' own records, and the series may have further members that aren't given here. A pair of members is compared in the methods that have both. The methods disagree on it if two put it in opposite orders, each by more than any stated margin, and it's otherwise too close to tell if one is within that margin. Signs are counted likewise. A percentage is null where the mean size is within the margin. Agreement between methods doesn't show that they're right.", "quantities": [{"quantity": "the least kick that takes it off, in eV", "methods_and_checks": ["Molecular dynamics in r²SCAN in VASP, on few k-points, with each threshold found to within 3%. Where surfaces are compared, each has one site, chosen for its few bonds to the host, and beside a foreign atom if any is. It needn't be the easiest site. A group's atoms all get the same velocity, and the threshold for a recoil of just one of them could be quite different. A sample was searched again in other functionals. Three thresholds in r²SCAN were checked against electron-beam damage. A threshold's largest part is the energy to free an atom, which was checked by 24 elements' cohesive energies, without zero-point or spin–orbit terms. In r²SCAN those are a mean of 0.36 eV (6%) off, and the differences between elements 0.51 eV (25%), of which 94% have the right sign. The three thresholds meet the marks that were set beforehand, and those differences miss theirs, of 20%. Neither check has a surface of this sort, so it's unchecked."], "members": [{"member": "GeH from atom 49, with 3 bonds to Si", "note": "Ge leaves.", "r²SCAN": 8.37}, {"member": "GeH from atom 51, with 3 bonds to Ge and Si", "note": "Ge leaves.", "r²SCAN": 7.88}, {"member": "GeH from atom 55, with 3 bonds to Ge and Si", "note": "Ge leaves.", "r²SCAN": 7.95}, {"member": "H from atom 77, with 1 bond to Ge", "r²SCAN": 3.23}, {"member": "H from atom 79, with 1 bond to O", "r²SCAN": 5.1}, {"member": "OH from atom 78, with 1 bond to Si", "r²SCAN": 5.67}, {"member": "Si(OH) from atom 48, with 3 bonds to Ge and Si", "note": "After a weaker kick it comes back while moving fast sideways, and might then bounce off.", "r²SCAN": 7.89}, {"member": "Si(OH) from atom 52, with 3 bonds to Ge", "note": "After a weaker kick it comes back while moving fast sideways, and might then bounce off.", "r²SCAN": 7.34}, {"member": "Si(OH) from atom 54, with 3 bonds to Ge and Si", "note": "After a weaker kick it comes back while moving fast sideways, and might then bounce off.", "r²SCAN": 8.19}]}, {"quantity": "the frozen removal energy, in eV", "methods_and_checks": ["In VASP, on few k-points. The energy to take the kicked atoms far away with every atom frozen, theirs and the slab's, as single points on the r²SCAN structure. The slab and the free atoms are each neutral, and each the lowest that a few starting spins led to. The other methods start from r²SCAN's electronic states, and only rVV10 has long-range dispersion. Nothing relaxes, so it's more than a desorption energy. It can't be measured."], "members": [{"member": "GeH from atom 49, with 3 bonds to Si", "r²SCAN": 6.26, "r²SCAN+rVV10": 6.46, "PBEsol": 6.21, "RPBE": 5.36, "HSE06": 6.46}, {"member": "GeH from atom 51, with 3 bonds to Ge and Si", "r²SCAN": 5.87, "r²SCAN+rVV10": 6.05, "PBEsol": 5.81, "RPBE": 4.9, "HSE06": 6.04}, {"member": "GeH from atom 55, with 3 bonds to Ge and Si", "r²SCAN": 6.07, "r²SCAN+rVV10": 6.26, "PBEsol": 6.01, "RPBE": 5.13, "HSE06": 6.17}, {"member": "H from atom 77, with 1 bond to Ge", "r²SCAN": 3.15, "r²SCAN+rVV10": 3.17, "PBEsol": 3.15, "RPBE": 2.95, "HSE06": 3.14}, {"member": "H from atom 79, with 1 bond to O", "r²SCAN": 4.43, "r²SCAN+rVV10": 4.46, "PBEsol": 4.32, "RPBE": 4.01, "HSE06": 4.68}, {"member": "OH from atom 78, with 1 bond to Si", "r²SCAN": 4.72, "r²SCAN+rVV10": 4.78, "PBEsol": 5.06, "RPBE": 4.44, "HSE06": 4.69}, {"member": "Si(OH) from atom 48, with 3 bonds to Ge and Si", "r²SCAN": 5.94, "r²SCAN+rVV10": 6.13, "PBEsol": 5.89, "RPBE": 5.09, "HSE06": 6.01}, {"member": "Si(OH) from atom 52, with 3 bonds to Ge", "r²SCAN": 5.71, "r²SCAN+rVV10": 5.9, "PBEsol": 5.64, "RPBE": 4.79, "HSE06": 5.78}, {"member": "Si(OH) from atom 54, with 3 bonds to Ge and Si", "r²SCAN": 6.13, "r²SCAN+rVV10": 6.32, "PBEsol": 6.09, "RPBE": 5.32, "HSE06": 6.2}], "agreement": {"margin": 0.1, "all methods": {"on_each_member's_sign": {"agree": 9, "disagree": 0}, "on_each_pair's_order": {"agree": 31, "disagree": 0, "too_close_to_tell": 5}}, "r²SCAN+rVV10 against r²SCAN": {"on_each_member's_sign": {"agree": 9, "disagree": 0}, "on_each_pair's_order": {"agree": 34, "disagree": 0, "too_close_to_tell": 2}, "mean_difference": 0.139, "mean_absolute_difference_as_percent_of_the_mean_size": 2.6, "mean_absolute_difference_in_changes_between_members_as_percent_of_their_mean_size": 7.2}, "PBEsol against r²SCAN": {"on_each_member's_sign": {"agree": 9, "disagree": 0}, "on_each_pair's_order": {"agree": 34, "disagree": 0, "too_close_to_tell": 2}, "mean_difference": -0.0111, "mean_absolute_difference_as_percent_of_the_mean_size": 1.6, "mean_absolute_difference_in_changes_between_members_as_percent_of_their_mean_size": 10.1}, "RPBE against r²SCAN": {"on_each_member's_sign": {"agree": 9, "disagree": 0}, "on_each_pair's_order": {"agree": 32, "disagree": 0, "too_close_to_tell": 4}, "mean_difference": -0.699, "mean_absolute_difference_as_percent_of_the_mean_size": 13.0, "mean_absolute_difference_in_changes_between_members_as_percent_of_their_mean_size": 30.0}, "HSE06 against r²SCAN": {"on_each_member's_sign": {"agree": 9, "disagree": 0}, "on_each_pair's_order": {"agree": 33, "disagree": 0, "too_close_to_tell": 3}, "mean_difference": 0.0989, "mean_absolute_difference_as_percent_of_the_mean_size": 2.0, "mean_absolute_difference_in_changes_between_members_as_percent_of_their_mean_size": 9.7}}}]}